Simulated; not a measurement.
{"material": "amorphous SiO₂/largely crystalline HfO₂ with an oxide layer of 75% Sc and 25% Ti", "family": "dipole layers between amorphous silica and largely crystalline hafnia", "design": {"dopant": "Ti", "codopant": "Sc", "share": 75}, "added_cations_1e14_per_cm2": {"Sc": 5.44, "Ti": 1.81}, "method": "Learned potentials made this structure. NEP89 quenched the two films, and PET-MAD relaxed them, and then, with every mass set to 25 u, melted the middle of the stack at 5000 K, held it at 3200 K for 4.5 ps, cooled it to 1400 K in 9 ps and then to 100 K, and relaxed it. r²SCAN at 500 eV (PAW, Γ point, dipole correction) then relaxed it for up to 12 steps, towards 0.12 eV/Å. Atoms tagged 0 stayed where the potentials put them, and those tagged 2 moved as one body. The undoped stacks' and crystalline oxides' values were calculated beforehand in the DFT code, with the same PAW files. A threshold shift is the vacuum step of a blank, which is the same stack with a layer of HfO₂, less this stack's.", "check_against_measurements": "This method missed its check: for six elements, differences between mean shifts were 0.32 V off, where 0.25 was allowed and predicting no change gives 0.44. That supports a large change's direction, and not its size. The other quantities are unchecked. Measured with Sc alone, in other stacks: −0.05 V for a whole film of its oxide, with fixed charge taken out (Adachi et al., ECS Transactions 11(4), 157, 2007). Measured with Ti alone, in other stacks: about +0.25 V for 1 nm of its oxide (Maeng et al., Applied Physics Letters 96, 082905, 2010).", "limits": "There is no silicon channel, gate metal or fixed charge, and the layer was put at the interface by hand. The potentials have no explicit long-range electrostatics. PET-MAD's energies favour large dipoles more than r²SCAN's do, so it probably exaggerates differences between layers. The slab's free faces can set its gap. The melt's height is fixed by an assumed volume for each oxide, which the added thickness mostly repeats.", "note": "This is one small glass. Its step scatters from glass to glass by 0.6 to 1.2 V, depending on the layer, so only the mean of many is a prediction. A state's shares are as the DFT code divides it among the atoms, and another division would give other shares.", "zero_of_the_shifts": "The blank only adds HfO₂ to HfO₂, which should shift nothing, yet its vacuum step lies 0.26 ± 0.05 V from that of the stack with no layer, for an unknown cause. So the zero of these shifts is unsure by about that much, and those from the blank were mostly more negative than the measured ones. This layer's mean shift is negative from the blank and positive from the stack with no layer, so the calculation doesn't show which way it moves a threshold.", "threshold_shift_of_all_cells_V": {"mean": -0.134, "standard_error": 0.06, "cells": 128, "mean_from_the_stack_with_no_layer": 0.131}, "r2SCAN": {"vacuum_step_hafnia_less_silica_eV": -2.178, "slab_gap_eV": 3.013, "highest_filled_state_shares": {"Si": 0.02, "O": 0.94, "Hf": 0.01, "Ti": 0.0, "Sc": 0.03}, "lowest_empty_state_shares": {"Si": 0.0, "O": 0.19, "Hf": 0.04, "Ti": 0.77, "Sc": 0.0}, "threshold_shift_V": 0.326, "largest_force_left_eV_per_angstrom": 0.057, "dopants": {"Sc": {"effective_coordination_number": 4.68, "oxygen_bond_angstrom": 2.06, "share_of_its_oxygens_on_Si": 0.41, "share_of_its_oxygens_on_Hf": 0.59}, "Ti": {"effective_coordination_number": 4.86, "oxygen_bond_angstrom": 1.927, "share_of_its_oxygens_on_Si": 0.0, "share_of_its_oxygens_on_Hf": 1.0}}, "Si_O_Si_bridges": 43, "oxygens_on_one_Si": 11, "O_O_bonds": 0}, "structure_from_the_learned_potentials": {"cell_angstrom": [10.5, 10.5, 29.0], "elements": "Si Si Si O O O O O Si O O O O O O O O O Si O Si O O O Si O O O O O Si O Si O O Si Si O Si Si Si O O O Si O O O Si O O Si O Si Si O O O O O O O O Si O O O Si Si O Si Si Hf O O Hf Hf O Hf O O O O O O Hf O Hf O Hf Hf O O Hf Hf O O O O Hf O O Hf O O O O Hf Hf Hf O Hf O O O O O Hf O O O O O Hf O Hf Hf O Hf O O O Hf O Hf O O O O O Hf O O O O O O O O Ti O Sc Ti Sc O O O Sc Sc O O Sc O O Sc", "tags": "101000110010010110110100101010110101100011110110011011010001100101011000122122212221121222221212122211121121112211112121112121221111222221211121111111111111111111111", "positions_angstrom": [[5.438, 6.419, 10.898], [5.356, 6.507, 5.977], [5.486, 1.633, 9.332], [4.18, 5.397, 5.816], [1.628, 4.806, 5.744], [1.114, 8.47, 7.911], [4.526, 2.421, 10.403], [5.519, 6.872, 12.481], [8.049, 5.33, 6.188], [6.78, 2.412, 8.641], [9.663, 7.527, 13.498], [6.089, 2.103, 6.124], [2.906, 4.525, 8.04], [3.103, 0.957, 12.073], [0.042, 10.028, 6.112], [6.751, 5.577, 10.528], [4.918, 8.051, 15.473], [6.75, 5.894, 5.383], [3.014, 5.578, 9.288], [7.457, 8.908, 11.635], [1.043, 8.726, 6.318], [5.401, 7.791, 9.977], [2.514, 9.02, 5.759], [9.442, 9.755, 8.445], [0.571, 1.019, 9.657], [4.476, 9.098, 7.663], [5.38, 10.131, 12.516], [7.927, 3.803, 6.697], [0.683, 6.107, 14.706], [8.487, 1.21, 6.894], [8.124, 4.926, 11.043], [2.585, 3.606, 11.876], [0.017, 8.71, 9.068], [8.497, 5.873, 12.323], [3.513, 2.834, 6.103], [3.042, 2.248, 11.102], [8.817, 2.014, 11.709], [0.571, 7.324, 5.658], [4.574, 1.642, 6.476], [4.758, 7.742, 8.497], [3.067, 1.606, 15.341], [9.772, 1.579, 10.463], [6.058, 0.278, 10.039], [2.786, 0.378, 16.383], [0.358, 5.767, 6.097], [8.0, 3.384, 11.426], [1.904, 1.847, 10.025], [5.62, 6.753, 7.559], [9.351, 6.058, 8.623], [2.621, 6.285, 12.565], [9.087, 4.954, 9.744], [4.083, 9.208, 6.082], [4.256, 5.431, 10.36], [9.916, 5.839, 13.546], [9.804, 0.37, 7.316], [9.751, 7.386, 9.512], [4.896, 7.964, 5.357], [0.142, 5.61, 7.718], [4.504, 1.344, 8.081], [7.649, 0.938, 12.003], [1.701, 5.439, 10.223], [0.369, 1.413, 8.021], [4.37, 0.25, 5.658], [1.836, 5.078, 11.829], [9.456, 5.36, 5.362], [9.676, 2.211, 13.034], [3.315, 7.041, 8.663], [3.928, 0.027, 13.099], [6.635, 10.294, 11.492], [8.207, 6.273, 7.509], [3.06, 4.377, 6.416], [7.349, 2.369, 7.105], [9.874, 7.332, 18.18], [9.951, 5.106, 23.586], [6.455, 7.912, 23.642], [8.271, 9.959, 19.466], [1.205, 9.064, 23.211], [9.953, 10.355, 23.587], [8.202, 3.813, 23.215], [7.684, 0.595, 17.56], [1.203, 7.594, 21.82], [1.202, 5.069, 21.628], [2.952, 5.106, 23.582], [10.216, 8.152, 16.382], [9.546, 2.799, 16.295], [2.953, 1.23, 22.112], [1.321, 1.704, 18.326], [8.205, 9.062, 23.215], [6.45, 2.663, 23.643], [6.452, 1.226, 22.117], [1.202, 3.814, 23.21], [8.201, 2.342, 21.829], [4.902, 0.867, 17.939], [2.954, 6.48, 22.112], [8.346, 4.809, 19.577], [4.711, 10.319, 21.629], [6.463, 5.715, 19.821], [2.954, 7.916, 23.637], [4.708, 5.07, 21.63], [4.703, 3.813, 23.212], [8.707, 5.658, 17.749], [3.101, 0.77, 19.94], [1.064, 10.349, 19.336], [8.204, 7.593, 21.826], [10.057, 8.826, 19.587], [2.351, 7.788, 15.706], [8.202, 5.066, 21.632], [8.217, 4.333, 16.256], [3.457, 9.052, 16.777], [8.885, 9.708, 16.306], [4.706, 7.594, 21.824], [9.951, 1.227, 22.115], [6.633, 8.987, 20.015], [8.896, 5.054, 14.613], [3.788, 5.393, 14.956], [5.148, 8.674, 17.877], [8.202, 10.317, 21.632], [4.522, 5.125, 19.473], [6.452, 5.104, 23.589], [10.189, 3.736, 19.416], [6.546, 3.101, 16.242], [3.548, 2.835, 16.348], [1.201, 10.319, 21.628], [3.261, 2.111, 18.376], [9.956, 7.915, 23.638], [5.076, 10.03, 19.543], [4.707, 9.064, 23.213], [1.201, 2.342, 21.821], [1.254, 5.007, 19.56], [5.111, 3.422, 18.408], [9.766, 0.962, 20.012], [10.105, 0.016, 17.718], [6.454, 6.477, 22.116], [4.704, 2.344, 21.823], [9.952, 6.478, 22.114], [6.454, 10.354, 23.591], [2.954, 10.356, 23.581], [7.864, 3.164, 18.515], [2.951, 2.666, 23.636], [6.48, 5.862, 16.305], [4.904, 4.493, 16.308], [2.928, 6.263, 20.047], [9.953, 2.665, 23.64], [3.902, 5.63, 17.586], [3.124, 9.181, 13.528], [1.766, 2.117, 14.607], [4.231, 1.041, 14.374], [0.332, 4.994, 12.455], [8.072, 8.425, 17.837], [6.339, 7.755, 16.51], [2.84, 3.735, 19.496], [10.396, 1.741, 14.691], [6.474, 1.99, 17.946], [9.803, 2.091, 18.233], [9.914, 6.203, 19.997], [10.08, 10.218, 14.783], [0.993, 6.017, 17.831], [2.079, 5.87, 16.053], [3.871, 7.2, 13.723], [2.371, 9.098, 18.45], [0.74, 9.879, 10.033], [7.624, 7.668, 13.045], [7.475, 8.511, 15.237], [6.501, 1.055, 19.872], [0.646, 8.307, 14.613]]}, "structure_after_r2SCAN": {"cell_angstrom": [10.5, 10.5, 29.0], "elements": "Si Si Si O O O O O Si O O O O O O O O O Si O Si O O O Si O O O O O Si O Si O O Si Si O Si Si Si O O O Si O O O Si O O Si O Si Si O O O O O O O O Si O O O Si Si O Si Si Hf O O Hf Hf O Hf O O O O O O Hf O Hf O Hf Hf O O Hf Hf O O O O Hf O O Hf O O O O Hf Hf Hf O Hf O O O O O Hf O O O O O Hf O Hf Hf O Hf O O O Hf O Hf O O O O O Hf O O O O O O O O Ti O Sc Ti Sc O O O Sc Sc O O Sc O O Sc", "tags": "101000110010010110110100101010110101100011110110011011010001100101011000122122212221121222221212122211121121112211112121112121221111222221211121111111111111111111111", "positions_angstrom": [[5.557, 6.348, 10.805], [5.356, 6.507, 5.977], [5.544, 1.544, 9.302], [4.18, 5.397, 5.816], [1.628, 4.806, 5.744], [1.114, 8.47, 7.911], [4.634, 2.266, 10.448], [5.7, 6.736, 12.396], [8.049, 5.33, 6.188], [6.78, 2.412, 8.641], [9.894, 7.263, 13.404], [6.089, 2.103, 6.124], [2.906, 4.525, 8.04], [3.161, 0.751, 11.999], [0.042, 10.028, 6.112], [6.86, 5.513, 10.406], [5.238, 7.744, 15.288], [6.75, 5.894, 5.383], [3.068, 5.56, 9.273], [7.631, 8.777, 11.502], [1.043, 8.726, 6.318], [5.447, 7.758, 9.96], [2.514, 9.02, 5.759], [9.442, 9.755, 8.445], [0.616, 0.995, 9.636], [4.476, 9.098, 7.663], [5.458, 9.875, 12.306], [7.927, 3.803, 6.697], [0.86, 5.776, 14.627], [8.487, 1.21, 6.894], [8.187, 4.803, 10.971], [2.729, 3.465, 11.871], [0.017, 8.71, 9.068], [8.581, 5.687, 12.285], [3.513, 2.834, 6.103], [3.132, 2.096, 11.085], [8.834, 1.908, 11.678], [0.571, 7.324, 5.658], [4.574, 1.642, 6.476], [4.758, 7.742, 8.497], [3.305, 1.319, 15.218], [9.834, 1.556, 10.456], [6.163, 0.151, 9.895], [3.08, 0.075, 16.256], [0.358, 5.767, 6.097], [8.013, 3.272, 11.378], [1.976, 1.779, 10.003], [5.62, 6.753, 7.559], [9.351, 6.058, 8.623], [2.686, 6.13, 12.588], [9.175, 4.888, 9.704], [4.083, 9.208, 6.082], [4.349, 5.384, 10.295], [10.064, 5.577, 13.482], [9.804, 0.37, 7.316], [9.749, 7.382, 9.514], [4.896, 7.964, 5.357], [0.142, 5.61, 7.718], [4.504, 1.344, 8.081], [7.673, 0.81, 11.906], [1.795, 5.359, 10.238], [0.369, 1.413, 8.021], [4.37, 0.25, 5.658], [1.949, 4.915, 11.806], [9.456, 5.36, 5.362], [9.654, 2.04, 13.041], [3.315, 7.041, 8.663], [4.052, -0.197, 12.957], [6.743, 10.123, 11.336], [8.207, 6.273, 7.509], [3.06, 4.377, 6.416], [7.349, 2.369, 7.105], [10.2, 6.881, 17.983], [10.297, 4.569, 23.43], [6.8, 7.376, 23.485], [8.59, 9.482, 19.307], [1.551, 8.527, 23.054], [10.299, 9.819, 23.431], [8.548, 3.276, 23.059], [8.018, 0.167, 17.401], [1.549, 7.057, 21.664], [1.547, 4.532, 21.472], [3.298, 4.569, 23.425], [10.569, 7.785, 16.228], [9.84, 2.397, 16.149], [3.299, 0.693, 21.955], [1.634, 1.235, 18.227], [8.551, 8.526, 23.058], [6.796, 2.126, 23.486], [6.798, 0.69, 21.96], [1.548, 3.277, 23.053], [8.546, 1.805, 21.672], [5.236, 0.374, 17.739], [3.3, 5.943, 21.955], [8.691, 4.342, 19.414], [5.057, 9.782, 21.473], [6.8, 5.22, 19.681], [3.3, 7.379, 23.481], [5.054, 4.533, 21.474], [5.049, 3.277, 23.056], [9.021, 5.217, 17.593], [3.461, 0.273, 19.784], [1.386, 9.873, 19.172], [8.55, 7.056, 21.669], [10.39, 8.349, 19.402], [2.686, 7.419, 15.517], [8.548, 4.53, 21.475], [8.493, 3.904, 16.13], [3.79, 8.724, 16.568], [9.22, 9.297, 16.151], [5.052, 7.057, 21.667], [10.297, 0.691, 21.958], [6.963, 8.48, 19.841], [9.08, 4.74, 14.518], [4.075, 5.066, 14.788], [5.45, 8.226, 17.698], [8.548, 9.78, 21.476], [4.86, 4.618, 19.32], [6.798, 4.567, 23.432], [10.524, 3.275, 19.234], [6.805, 2.697, 16.103], [3.825, 2.508, 16.241], [1.547, 9.782, 21.471], [3.583, 1.618, 18.217], [10.302, 7.378, 23.481], [5.42, 9.551, 19.387], [5.053, 8.527, 23.056], [1.547, 1.806, 21.664], [1.584, 4.55, 19.391], [5.445, 2.888, 18.355], [10.083, 0.475, 19.865], [10.428, -0.422, 17.575], [6.8, 5.94, 21.959], [5.05, 1.807, 21.666], [10.298, 5.942, 21.957], [6.799, 9.817, 23.434], [3.3, 9.819, 23.424], [8.18, 2.726, 18.333], [3.297, 2.129, 23.479], [6.766, 5.496, 16.157], [5.181, 4.148, 16.098], [3.268, 5.765, 19.898], [10.299, 2.128, 23.483], [4.246, 5.179, 17.456], [3.264, 8.976, 13.484], [1.996, 1.853, 14.516], [4.459, 0.8, 14.214], [0.432, 4.742, 12.369], [8.387, 7.98, 17.65], [6.648, 7.376, 16.359], [3.139, 3.263, 19.297], [10.627, 1.406, 14.515], [6.771, 1.558, 17.741], [10.116, 1.626, 18.08], [10.252, 5.738, 19.832], [10.392, 9.879, 14.632], [1.322, 5.578, 17.658], [2.327, 5.501, 15.862], [4.085, 6.964, 13.648], [2.686, 8.68, 18.213], [0.758, 9.858, 10.033], [7.834, 7.52, 12.924], [7.767, 8.169, 15.072], [6.839, 0.535, 19.721], [0.978, 7.993, 14.407]]}, "run_times": ["melt and quench of 2 cells with the learned potential PET-MAD, 64 runs (165 atoms): 2,443 to 5,454 s each on 4 vCPUs (AMD EPYC, Intel Xeon).", "r²SCAN relaxation, 128 runs (165 atoms): 82 to 1,142 s each on 16 vCPUs (AMD EPYC, Intel Xeon).", "HSE06 single point, 4 runs (165 atoms): 401 to 666 s each on 16 vCPUs (AMD EPYC)."]}